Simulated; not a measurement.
{"material": "HfO2 with In on 3.12% of the cation sites and Nb on 3.12% of the cation sites, stress-free", "series": ["Fluorite oxides with 1 In on cation sites and 1 Nb on cation sites, in a cell of 32 formula units, stress-free: the host changes", "HfO2 with 1 X on cation sites and 1 Nb on cation sites, in a cell of 32 formula units, stress-free: the element X changes", "HfO2 with n In on cation sites and n Nb on cation sites, in a cell of 32 formula units, stress-free: the number n changes"], "method": "Plane-wave PAW DFT in our DFT code, with static nuclei, in a neutral periodic cell of 32 formula units, Hf30InNbO64. Structures were searched with the learned potential PET-MAD, which also proposed the steps, and relaxed on r²SCAN+rVV10's forces at the k-point (¼, ¼, ¼). Values in r²SCAN, PBEsol and LDA are each relaxed again in that functional, on its own lattice, and HSE06's are single points on the r²SCAN+rVV10 structures. Energies, gaps and charges are taken on four k-points that include Γ, after a search for lower electronic states, which also tries spin in the main method, and in the others if the gap is narrow. A gap is between the last filled and the first empty level there, a defect's included. The smooth cutoff is centred at 570 eV, or 510 eV in HSE06. The cell's edges are free and its angles held, but for the monoclinic phase's own. The polar phase's long axis is a, its polar and spacer layers alternate along b, and its polar axis is c. Space groups are those of the pure oxides. Each phase was tested for a plateau by relaxing its atoms further, towards 0.001 eV/Å, and then its cell if they moved, and any fall of over 0.5 meV per formula unit was kept. The cations are in one fixed quasi-random arrangement. Coordinations are Hoppe's effective ones, with their weighted bond lengths. The search for the tetragonal phase leans against forms in which Hf and Zr lose their eighth bond, and of two searches for a sevenfold phase, one that keeps it whole is preferred to one that half collapses. Two cells' levels are lined up by the mean electrostatic potential at their O atoms. There is no vibrational, surface or interface energy.", "known_errors": ["The checks against measurements give mean differences, for r²SCAN+rVV10 unless another method is named. Our marks were set beforehand. A value's is in brackets, and changes between compositions or stresses have to be within 50% of their size, with 80% going the right way.", "The polar phase's lattice constants, against measured ones of HfO2 with Ce, Y or Zr and of ZrO2: 0.6% off on 16 values (mark 1%). This met our marks.", "The HSE06 gap, against a film of Hf0.5Zr0.5O2: 6% too high on 1 value (mark 10%). This met our marks.", "The tetragonal phase's energy over the monoclinic's at 0 K, against the heats of that change in hot HfO2 and ZrO2: 28% too high on 2 values (mark 30%); the change is 98% off. This missed our marks.", "Whether the dopants with which one lab found a high remanent polarisation (Y, La, Sr, Ba, Nd, Sm and Er) favour polar over monoclinic HfO2, at 6.25%, more than those with a low one (Al, Ga, In, Mg, Co and Ni): 42 of 42 pairs go the right way. This met our marks. The order within either group wasn't tested.", "Which way HfO2's phases move with more Y, Sr, Ba, Mg or Ce, against experiment: 5 of 6 go the right way. This met our marks. The wrong one is Mg's.", "Other dopants weren't checked, nor the effects of vacancies or strain.", "VASP's r²SCAN+rVV10 differs by 6% on 23 energies (of 36 meV per formula unit on average).", "In undoped crystals, on 33 energies (of 47 meV per formula unit on average), the differences from the RPA are 6% for r²SCAN+rVV10, 33% for r²SCAN, 13% for PBEsol, 35% for LDA and 50% for HSE06.", "A doped cell's stress-free phases are searched twice, the second time harder. So a lower form may remain.", "Another quasi-random arrangement of the dopants changed 84 energies between phases by 24% on average, and 28 meV per formula unit at most."], "energy_over_the_polar_phase_meV_per_formula_unit": {"monoclinic (P2₁/c)": {"r²SCAN+rVV10": -41.2, "r²SCAN": -58.3, "PBEsol": -57.4, "LDA": -46.4, "HSE06": -66.0, "methods_agree_on_the_sign": "yes"}, "antipolar orthorhombic (Pbca)": {"r²SCAN+rVV10": -19.7, "r²SCAN": -15.6, "PBEsol": -16.7, "LDA": -18.8, "HSE06": -12.8, "methods_agree_on_the_sign": "yes"}, "tetragonal (P4₂/nmc)": {"r²SCAN+rVV10": 74.4, "r²SCAN": 73.4, "PBEsol": 69.0, "LDA": 64.6, "HSE06": 68.6, "methods_agree_on_the_sign": "yes"}, "non-polar orthorhombic (Pbcn)": {"r²SCAN+rVV10": 57.1, "r²SCAN": 12.0, "PBEsol": 53.7, "LDA": 113.2, "HSE06": -13.9, "methods_agree_on_the_sign": "no"}}, "lowest_of_these": {"r²SCAN+rVV10": "monoclinic", "r²SCAN": "monoclinic", "PBEsol": "monoclinic", "LDA": "monoclinic", "HSE06": "monoclinic"}, "r²SCAN+rVV10_over_the_polar_phase_in_two_other_quasi_random_arrangements_searched_once_meV_per_formula_unit": [{"monoclinic": -41.8, "antipolar": -21.0, "tetragonal": 73.0, "Pbcn": 54.9}, {"monoclinic": -42.0, "antipolar": -18.6, "tetragonal": 74.0, "Pbcn": 55.9}], "changes": {"from": "HfO2, stress-free", "the monoclinic (P2₁/c) phase's energy over the polar phase's, in meV per formula unit": {"r²SCAN+rVV10": 3.0, "r²SCAN": 3.4, "PBEsol": 3.4, "LDA": 3.2, "HSE06": 3.3, "methods_agree_on_the_sign": "yes"}, "the antipolar orthorhombic (Pbca) phase's energy over the polar phase's, in meV per formula unit": {"r²SCAN+rVV10": 0.1, "r²SCAN": 0.4, "PBEsol": 0.0, "LDA": -0.2, "HSE06": 0.6, "methods_agree_on_the_sign": "too close to tell"}, "the tetragonal (P4₂/nmc) phase's energy over the polar phase's, in meV per formula unit": {"r²SCAN+rVV10": -6.9, "r²SCAN": -9.3, "PBEsol": -6.3, "LDA": -3.7, "HSE06": -8.6, "methods_agree_on_the_sign": "yes"}, "the non-polar orthorhombic (Pbcn) phase's energy over the polar phase's, in meV per formula unit": {"r²SCAN+rVV10": -8.8, "r²SCAN": -8.4, "PBEsol": -8.9, "LDA": -9.8, "HSE06": -9.8, "methods_agree_on_the_sign": "yes"}, "the polar phase's gap, in eV": {"r²SCAN+rVV10": -1.45, "r²SCAN": -1.44, "PBEsol": -1.26, "LDA": -1.23, "HSE06": -1.5, "methods_agree_on_the_sign": "yes"}, "the polar phase's last filled and first empty levels, in eV": {"HSE06": [0.03, -1.47]}}, "phases": {"polar orthorhombic (Pca2₁)": {"search": "PET-MAD relaxed 51 starts, of which 51 kept this phase, and r²SCAN+rVV10 refined 2.", "r²SCAN+rVV10": {"a_b_c_A": [5.232, 5.017, 5.045], "volume_per_cation_site_A3": 33.11, "by_element": {"In": {"coordination": 6.7, "bond_A": 2.196, "bader_charge_e": 2.04}, "Hf": {"coordination": 6.8, "bond_A": 2.131, "bader_charge_e": 2.73}, "Nb": {"coordination": 6.5, "bond_A": 2.045, "bader_charge_e": 2.88}, "O": {"coordination": 3.4, "bond_A": 2.128, "bader_charge_e": -1.36}}, "mean_anion_shifts_from_fluorite_A": {"tetragonal_along_a": 0.353, "polar_along_c": 0.285, "antipolar_along_c": 0.286}, "rms_shift_from_the_pure_phase_A": 0.04}, "r²SCAN": {"a_b_c_A": [5.249, 5.028, 5.061]}, "PBEsol": {"a_b_c_A": [5.23, 5.017, 5.043]}, "LDA": {"a_b_c_A": [5.183, 4.976, 4.999]}, "gap_eV": {"r²SCAN+rVV10": 3.53, "r²SCAN": 3.54, "PBEsol": 3.12, "LDA": 3.14, "HSE06": 4.64}}, "monoclinic (P2₁/c)": {"search": "PET-MAD relaxed 51 starts, of which 51 kept this phase, and r²SCAN+rVV10 refined 2.", "r²SCAN+rVV10": {"a_b_c_A": [5.259, 5.088, 5.182], "angles_deg": [90.0, 90.0, 99.2], "volume_per_cation_site_A3": 34.23, "by_element": {"In": {"coordination": 6.6, "bond_A": 2.189, "bader_charge_e": 2.04}, "Hf": {"coordination": 6.7, "bond_A": 2.125, "bader_charge_e": 2.72}, "Nb": {"coordination": 6.5, "bond_A": 2.042, "bader_charge_e": 2.88}, "O": {"coordination": 3.4, "bond_A": 2.125, "bader_charge_e": -1.35}}}, "r²SCAN": {"a_b_c_A": [5.295, 5.112, 5.18], "angles_deg": [90.0, 90.0, 99.4]}, "PBEsol": {"a_b_c_A": [5.273, 5.096, 5.174], "angles_deg": [90.0, 90.0, 99.5]}, "LDA": {"a_b_c_A": [5.213, 5.047, 5.141], "angles_deg": [90.0, 90.0, 99.5]}, "gap_eV": {"r²SCAN+rVV10": 3.44, "r²SCAN": 3.4, "PBEsol": 3.01, "LDA": 3.06, "HSE06": 4.54}, "last_filled_and_first_empty_levels'_shifts_from_the_polar_phase_eV": {"HSE06": [0.04, -0.06]}}, "antipolar orthorhombic (Pbca)": {"search": "PET-MAD relaxed 51 starts, of which 51 kept this phase, and r²SCAN+rVV10 refined 2.", "r²SCAN+rVV10": {"a_b_c_A": [5.218, 4.99, 5.048], "volume_per_cation_site_A3": 32.86, "by_element": {"In": {"coordination": 6.8, "bond_A": 2.203, "bader_charge_e": 2.04}, "Hf": {"coordination": 6.8, "bond_A": 2.133, "bader_charge_e": 2.73}, "Nb": {"coordination": 6.6, "bond_A": 2.049, "bader_charge_e": 2.88}, "O": {"coordination": 3.4, "bond_A": 2.13, "bader_charge_e": -1.36}}}, "r²SCAN": {"a_b_c_A": [5.228, 5.005, 5.063]}, "PBEsol": {"a_b_c_A": [5.217, 4.99, 5.047]}, "LDA": {"a_b_c_A": [5.176, 4.948, 5.002]}, "gap_eV": {"r²SCAN+rVV10": 3.63, "r²SCAN": 3.61, "PBEsol": 3.2, "LDA": 3.24, "HSE06": 4.74}, "last_filled_and_first_empty_levels'_shifts_from_the_polar_phase_eV": {"HSE06": [-0.12, -0.03]}}, "tetragonal (P4₂/nmc)": {"search": "PET-MAD relaxed 51 starts, of which 51 kept this phase, and r²SCAN+rVV10 refined 8.", "r²SCAN+rVV10": {"a_b_c_A": [5.188, 5.05, 5.048], "volume_per_cation_site_A3": 33.06, "by_element": {"In": {"coordination": 6.0, "bond_A": 2.175, "bader_charge_e": 2.03}, "Hf": {"coordination": 6.6, "bond_A": 2.136, "bader_charge_e": 2.74}, "Nb": {"coordination": 4.3, "bond_A": 1.922, "bader_charge_e": 2.85}, "O": {"coordination": 3.2, "bond_A": 2.129, "bader_charge_e": -1.36}}, "rms_shift_from_the_pure_phase_A": 0.09, "share_of_Hf_and_Zr_with_eight_bonds_of_those_that_vacancies_allow": 1}, "r²SCAN": {"a_b_c_A": [5.217, 5.072, 5.063]}, "PBEsol": {"a_b_c_A": [5.181, 5.049, 5.047]}, "LDA": {"a_b_c_A": [5.113, 5.006, 5.005]}, "gap_eV": {"r²SCAN+rVV10": 3.84, "r²SCAN": 3.82, "PBEsol": 3.42, "LDA": 3.39, "HSE06": 4.95}, "last_filled_and_first_empty_levels'_shifts_from_the_polar_phase_eV": {"HSE06": [-0.13, 0.17]}}, "non-polar orthorhombic (Pbcn)": {"search": "PET-MAD relaxed 51 starts, of which 51 kept this phase, and r²SCAN+rVV10 refined 2.", "r²SCAN+rVV10": {"a_b_c_A": [5.717, 4.898, 5.203], "volume_per_cation_site_A3": 36.41, "by_element": {"In": {"coordination": 5.9, "bond_A": 2.15, "bader_charge_e": 2.04}, "Hf": {"coordination": 5.8, "bond_A": 2.08, "bader_charge_e": 2.74}, "Nb": {"coordination": 5.7, "bond_A": 1.986, "bader_charge_e": 2.91}, "O": {"coordination": 2.9, "bond_A": 2.078, "bader_charge_e": -1.36}}}, "r²SCAN": {"a_b_c_A": [5.742, 4.902, 5.22]}, "PBEsol": {"a_b_c_A": [5.719, 4.902, 5.199]}, "LDA": {"a_b_c_A": [5.649, 4.878, 5.147]}, "gap_eV": {"r²SCAN+rVV10": 4.1, "r²SCAN": 4.09, "PBEsol": 3.68, "LDA": 3.72, "HSE06": 5.21}, "last_filled_and_first_empty_levels'_shifts_from_the_polar_phase_eV": {"HSE06": [-0.35, 0.21]}}}, "r²SCAN+rVV10_structure_of_the_polar_phase": {"cell_A": [[10.464, 0.0, 0.0], [0.0, 10.034, 0.0], [0.0, 0.0, 10.089]], "fractional_positions": {"In": "0.0152 0.0058 0.0029", "Hf": "0.0171 0.0088 0.4991; 0.9836 0.2402 0.2494; 0.9846 0.2394 0.7506; 0.0155 0.5092 0.9997; 0.0156 0.5090 0.5006; 0.9823 0.7425 0.2522; 0.9831 0.7427 0.7511; 0.2333 0.0102 0.2498; 0.2324 0.0083 0.7498; 0.2637 0.2391 0.9960; 0.2666 0.2409 0.5002; 0.2335 0.5087 0.7509; 0.2674 0.7433 0.9985; 0.2655 0.7418 0.5010; 0.5157 0.0097 0.0003; 0.5166 0.0076 0.5001; 0.4864 0.2411 0.2520; 0.4838 0.2406 0.7500; 0.5167 0.5086 0.9991; 0.5168 0.5073 0.5010; 0.4835 0.7420 0.2490; 0.4844 0.7411 0.7493; 0.7346 0.0096 0.2485; 0.7343 0.0094 0.7506; 0.7666 0.2411 0.9996; 0.7677 0.2413 0.5007; 0.7333 0.5096 0.2499; 0.7345 0.5085 0.7499; 0.7670 0.7421 0.9991; 0.7655 0.7417 0.5007", "Nb": "0.2330 0.5090 0.2484", "O": "0.1347 0.1519 0.1288; 0.1180 0.1466 0.3759; 0.1327 0.1447 0.6237; 0.1223 0.1502 0.8721; 0.0688 0.4165 0.1881; 0.1874 0.4136 0.4245; 0.0675 0.4097 0.6791; 0.1844 0.4125 0.9333; 0.1387 0.6413 0.1288; 0.1173 0.6437 0.3742; 0.1337 0.6444 0.6252; 0.1168 0.6446 0.8765; 0.0688 0.9090 0.1916; 0.1865 0.9122 0.4334; 0.0659 0.9103 0.6794; 0.1873 0.9085 0.9269; 0.3824 0.1121 0.1253; 0.3677 0.1051 0.3752; 0.3830 0.1055 0.6243; 0.3682 0.1035 0.8745; 0.3125 0.3505 0.1872; 0.4351 0.3381 0.4328; 0.3158 0.3395 0.6811; 0.4324 0.3395 0.9322; 0.3802 0.6017 0.1271; 0.3612 0.6021 0.3712; 0.3833 0.6045 0.6235; 0.3680 0.6053 0.8747; 0.3181 0.8415 0.1788; 0.4347 0.8364 0.4311; 0.3168 0.8385 0.6810; 0.4363 0.8379 0.9321; 0.6323 0.1464 0.1254; 0.6176 0.1452 0.3749; 0.6333 0.1450 0.6248; 0.6152 0.1455 0.8755; 0.5652 0.4104 0.1809; 0.6844 0.4101 0.4307; 0.5661 0.4105 0.6812; 0.6831 0.4109 0.9309; 0.6314 0.6453 0.1251; 0.6145 0.6441 0.3752; 0.6332 0.6443 0.6250; 0.6180 0.6455 0.8746; 0.5652 0.9123 0.1823; 0.6845 0.9112 0.4312; 0.5654 0.9108 0.6807; 0.6835 0.9125 0.9326; 0.8798 0.1070 0.1258; 0.8682 0.1054 0.3744; 0.8837 0.1043 0.6237; 0.8622 0.1116 0.8708; 0.8182 0.3420 0.1811; 0.9359 0.3391 0.4318; 0.8170 0.3400 0.6803; 0.9358 0.3400 0.9328; 0.8840 0.6060 0.1253; 0.8656 0.6045 0.3759; 0.8834 0.6053 0.6251; 0.8673 0.6018 0.8752; 0.8152 0.8387 0.1821; 0.9345 0.8377 0.4330; 0.8147 0.8390 0.6809; 0.9307 0.8342 0.9283"}}, "run_times": ["one phase's search with PET-MAD, and its r²SCAN+rVV10 relaxations in our DFT code, 20 runs (96 atoms): 106 to 797 s each on 8 vCPUs (AMD EPYC, Intel Xeon).", "tighter r²SCAN+rVV10 relaxations of the phases in our DFT code, 15 runs (96 atoms): 73 to 305 s each on 8 vCPUs (AMD EPYC, Intel Xeon).", "r²SCAN+rVV10 single points in our DFT code, with a search for lower electronic states and Bader charges (96 atoms): 3,367 s on 8 vCPUs (Intel Xeon).", "the phases, bands and saddle relaxed again in r²SCAN, in our DFT code, with steps from PET-MAD (96 atoms): 5,620 s on 8 vCPUs (Intel Xeon).", "tighter r²SCAN relaxations of the phases in our DFT code (96 atoms): 515 s on 8 vCPUs (Intel Xeon).", "r²SCAN single points in our DFT code, with a search for lower electronic states (96 atoms): 1,585 s on 8 vCPUs (Intel Xeon).", "the phases, bands and saddle relaxed again in PBEsol, in our DFT code, with steps from PET-MAD (96 atoms): 2,102 s on 8 vCPUs (Intel Xeon).", "tighter PBEsol relaxations of the phases in our DFT code (96 atoms): 588 s on 8 vCPUs (Intel Xeon).", "PBEsol single points in our DFT code, with a search for lower electronic states (96 atoms): 252 s on 8 vCPUs (AMD EPYC).", "the phases, bands and saddle relaxed again in LDA, in our DFT code, with steps from PET-MAD (96 atoms): 2,004 s on 8 vCPUs (AMD EPYC).", "tighter LDA relaxations of the phases in our DFT code (96 atoms): 542 s on 8 vCPUs (Intel Xeon).", "LDA single points in our DFT code, with a search for lower electronic states (96 atoms): 338 s on 8 vCPUs (Intel Xeon).", "HSE06 single points in our DFT code, with a search for lower electronic states (96 atoms): 2,929 s on 16 vCPUs (AMD EPYC).", "r²SCAN+rVV10 single points in our DFT code, with a search for lower electronic states, 2 runs (96 atoms): 228 to 295 s each on 16 vCPUs (Intel Xeon 6975P-C, Intel Xeon Platinum 8488C).", "r²SCAN+rVV10 single points in our DFT code, with a search for lower electronic states (96 atoms): 480 s on 8 vCPUs (Intel Xeon).", "HSE06 single points in our DFT code, with a search for lower electronic states (96 atoms): 84 s on one H100."]}